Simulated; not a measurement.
{"property": "capture of carriers at a defect's level", "host": "α-quartz SiO₂", "formula": "SiO2", "space_group": "P3_221", "defect": "S on a site of O next to a vacancy of O", "symbol": "S_O–v_O", "level": "(+1/0)", "method": "Every value is calculated by DFT, and not measured, in our plane-wave PAW DFT code. Each is under its method's name: the screened hybrid HSE06; DD-r²SCAN, which is r²SCAN with a share of 1/ε∞ = 0.417 of unscreened exact exchange; the middle-range hybrid HISS; or plain r²SCAN, whose gap is too narrow. The cell has 144 sites, on r²SCAN's lattice, with one mean-value k-point and smooth cutoffs centred on 510 eV (HSE06 and HISS) and 540 eV (DD-r²SCAN and r²SCAN). Each charge's start came from a search of many sites, shapes and spins in r²SCAN and HSE06, on an earlier build. HSE06 relaxed those starts. To find two states that a downhill path joins, one charge's structure is then given the other charge and relaxed. Each method relaxed both states at those spins, and followed each along the line through the minima, with closed shells kept unpolarised. Lower electronic states were searched for at both minima's structures, and not at the other points. The points take a looser SCF tolerance than the default, which moved a test's energy by under 0.2 meV. Where the carrier leaves its orbital on the defect, the difference of the two curves is extended as a straight line. Levels have Kumagai and Oba's correction (Phys. Rev. B 89, 195205), and count from that method's own band edges. The ions beyond the cell are added, as a second vibration that a point charge displaces, to the relaxation energies, Huang–Rhys factors, light, barriers and cross-sections. Cross-sections follow Alkauskas, Yan and Van de Walle (Phys. Rev. B 90, 075202), on each method's anharmonic curves. All take HSE06's electron–phonon coupling with the bands within 26 meV of the edge, uncorrected for the cell's charge, and a point charge's Sommerfeld factor at HSE06's harmonic mean mass. That analysis is by our own code. There is no spin–orbit coupling, dispersion term, vibrational entropy or narrowing of the gap by vibrations.", "lab_check": {"result": "This kind missed most of the marks that were set before it was compared with measurements. Only its levels passed. The figures are HSE06's, mostly for Si, Ge and GaN, and no gate oxide or silicon nitride was checked.", "levels": "Passed in HSE06 and DD-r²SCAN, and missed in the other two. 55 of 57 were found, and missed by 0.13 eV on average (10% of the gap), and by up to 0.67. DD-r²SCAN's missed by 0.13, HISS's by 0.18 and r²SCAN's by 0.28. Differences within a host missed by 0.14 eV, which is 90% of their mean size, though those over 0.2 eV had the right sign in 93% of pairs. The only three in oxides (Ga₂O₃ and ZnO) were all about 0.4 eV too shallow (34 to 71% of their depth). HSE06's gaps of GaN and AlN are 8% too narrow, and the other hybrids' 5 to 16% too wide. Oxides' gaps may be further off.", "relaxation_energies": "Missed. 20 were too large by 0.17 eV on average (53% of the measured mean), as an offset and not a factor, and the other hybrids' were larger still. In GaN about 0.07 eV of that comes from how the measured ones are defined. Changes within a host were good to 28%, and those over 0.1 eV had the right sign in 96% of pairs. Ten phonon energies were 37% too low, largely as they leave out the ions beyond the cell.", "light": "Missed. All 16 energies were too low, by 0.45 eV on average (17%; DD-r²SCAN's missed by 12% and HISS's by 11%) and by up to 1.3 in ZnO, though changes over 0.2 eV within a host all had the right sign. Ten widths in GaN were within 11% on average, but their order was unreliable.", "cross_sections": "Missed badly. 30 of 44 got a value. The 16 that release under three times their relaxation energy were off by a median factor of 10, and by up to 10⁵. The other 14 were off by a median factor of about 6,000, and by up to 10¹⁰ or more, nearly all too low, as were all 7 at attractive centres.", "barriers": "Missed. The cross-sections' own had a value for only 11, which missed by 0.02 eV on average, or as much as their size. Of the 16 classical barriers on the curves, 8 were under 0.1 eV, and the rest were 0.12 to 2.3 eV. So a high barrier or a small cross-section here doesn't show that the real capture is slow."}, "known_error": "A random sample, of 69 levels of 25 defects, was repeated in HSE06 in a cell about twice as large, at one k-point. In gaps over 2 eV the levels moved by 0.3% of the gap on average, the relaxation energies by 1.5% of their mean and the barriers by 5% of theirs. In narrower gaps those were 1.3%, 7% and 27%, the last mostly in a few cases. Cross-sections typically moved under twofold, but at worst by over 10⁵ (in Ge). By the later, fuller set of those repeats, about one in nine distances between the minima, and one in seven Huang–Rhys factors, moved by 10% or more. Searching 26 crossings in all coordinates changed their barriers by about 20% of their mean, and lowered 5 by over 0.1 eV. In a small cell, VASP's HSE06 repeated 172 sums of the two relaxation energies to 0.3% of their mean in the wider gaps, and to 0.5% in the narrower. In one more it ended in another electronic state, and was 55% higher. A barrier that rests on an extended curve is rough. Searching 61 defects again, with three times the random moves, found a lower state at 7 of their 183 stable charges (4%).", "definitions": "Q is the mass-weighted distance along the straight line from the higher charge's minimum (x = 0) to the lower's (x = 1). A charge's relaxation energy is its energy at the other's structure above its own minimum. Its phonon energy is from the cell's curvature along Q about that minimum, and its Huang–Rhys factor counts the phonons in its relaxation. A barrier on the curves is the least classical energy at which the two states meet, with the carrier at its band's edge. Tunnelling or a crossing off the line can make a real activation energy far lower, and a repulsive centre's field adds to it. Marcus's is (released − λ)²/4λ, for the mean relaxation energy λ, where the two are within twofold. A capture is inverted if it releases more than the final charge's relaxation energy. Light's energies are vertical ones, between the level and that band's edge. They're given where they lie in the gap and both charges keep the carrier on the defect, and don't show that it glows. A width is at half height, for a Gaussian. It takes one vibration along the line for all those in the cell, and so is narrower than they would give wherever soft and stiff ones both take part. A cross-section is for direct capture by many phonons alone, into one final structure, and is the coefficient over √(3kT/m), with the density-of-states mass. It leaves out capture through excited or hydrogen-like states, other vibrations, Auger capture and light, so a real one can be far larger. The carrier is taken to be in its band, though many oxides trap holes by themselves. A host's atom between the sites, with an empty site beside it, has sometimes just swung aside by about 1 Å, with its bonds whole. A small v is a vacancy.", "notes_with_values_in_HSE06_unless_they_name_another_method": ["Some of these results are doubtful; see the notes after them."], "band_gap_eV": {"HSE06": 7.82, "DD-r²SCAN": 10.58, "HISS": 8.97, "r²SCAN": 6.61}, "level_above_valence_band_eV": {"HSE06": 4.86, "DD-r²SCAN": 6.78, "HISS": 5.7, "r²SCAN": 4.04}, "distance_between_the_minima_u½Å": {"HSE06": 2.66, "DD-r²SCAN": 2.66, "HISS": 2.69, "r²SCAN": 2.68}, "longest_move_of_an_atom_Å": {"HSE06": 0.38, "DD-r²SCAN": 0.38, "HISS": 0.38, "r²SCAN": 0.38}, "part_of_each_relaxation_energy_from_ions_beyond_the_cell_eV": 0.33, "states": [{"charge": 1, "net_spin_μB": 1, "structure_in_HSE06": "One Si lies between the sites, with 4 O at 1.58 to 1.81 Å. One S lies 0.65 Å from a 2-fold site of O, with 2 Si at 2.10 Å. A 2-fold site of O is empty, 3.04 Å from the Si and 2.32 Å from the S. A 4-fold site of Si is empty, 1.42 Å from the Si and 2.99 Å from the S. The two empty sites are 1.62 Å apart. Those two atoms are 4.09 Å apart.", "relaxation_energy_eV": {"HSE06": 1.42, "DD-r²SCAN": 1.51, "HISS": 1.49, "r²SCAN": 1.38}, "phonon_energy_meV": {"HSE06": 35, "DD-r²SCAN": 36, "HISS": 36, "r²SCAN": 35}, "Huang_Rhys_factor": {"HSE06": 33.0, "DD-r²SCAN": 35.0, "HISS": 35.0, "r²SCAN": 33.0}}, {"charge": 0, "net_spin_μB": 0, "structure_in_HSE06": "One Si lies between the sites, with 4 O at 1.57 to 1.84 Å. One S lies 0.64 Å from a 2-fold site of O, with 2 Si at 2.04 to 2.26 Å. A 2-fold site of O is empty, 3.01 Å from the Si and 2.34 Å from the S. A 4-fold site of Si is empty, 1.40 Å from the Si and 3.01 Å from the S. The two empty sites are 1.62 Å apart. Those two atoms are 4.09 Å apart.", "relaxation_energy_eV": {"HSE06": 1.48, "DD-r²SCAN": 1.56, "HISS": 1.55, "r²SCAN": 1.42}, "phonon_energy_meV": {"HSE06": 38, "DD-r²SCAN": 39, "HISS": 38, "r²SCAN": 37}, "Huang_Rhys_factor": {"HSE06": 33.0, "DD-r²SCAN": 34.0, "HISS": 34.0, "r²SCAN": 32.0}}], "electron_capture": {"reaction": "S_O–v_O(+1) + e⁻ → S_O–v_O(0)", "centre": "attractive", "energy_released_eV": {"HSE06": 2.97, "DD-r²SCAN": 3.8, "HISS": 3.27, "r²SCAN": 2.57}, "Marcus's_barrier_eV": {"HSE06": 0.4, "DD-r²SCAN": 0.84, "HISS": 0.5, "r²SCAN": 0.24}, "emitted_light_eV": {"HSE06": 1.49, "DD-r²SCAN": 2.24, "HISS": 1.72, "r²SCAN": 1.15}, "its_width_at_0_K_eV": {"HSE06": 0.67, "DD-r²SCAN": 0.69, "HISS": 0.69, "r²SCAN": 0.64}, "absorbed_light_that_frees_the_carrier_eV": {"HSE06": 4.39, "DD-r²SCAN": 5.31, "HISS": 4.77, "r²SCAN": 3.95}, "doubts_on_the_cross_section": "An attractive centre often captures much faster through its hydrogen-like states.", "direct_multiphonon_cross_section_at_300_K_cm²": {"HSE06": 3.1e-16, "DD-r²SCAN": 1.2e-19, "HISS": 4.7e-17, "r²SCAN": 4.6e-15}, "its_range_among_the_hybrids_in_decades": 3.4, "in_HSE06": {"coupling_eV_per_u½Å": 0.066, "coupling_taken_at": "S_O–v_O(0)", "Sommerfeld_factor_at_300_K": 25.0, "coefficient_at_300_K_cm³_per_s": 5.1e-09, "cross_section_cm²": {"150 K": 1.9e-16, "450 K": 6.7e-16}, "its_activation_energy_near_300_K_eV": 0.04}}, "hole_capture": {"reaction": "S_O–v_O(0) + h⁺ → S_O–v_O(+1)", "centre": "neutral", "energy_released_eV": {"HSE06": 4.86, "DD-r²SCAN": 6.78, "HISS": 5.7, "r²SCAN": 4.04}, "barrier_rests_on_an_extended_curve_in": "HSE06, DD-r²SCAN, HISS and r²SCAN", "barrier_on_the_curves_eV": {"HSE06": "over 2.5", "DD-r²SCAN": "over 2.5", "HISS": "over 2.5"}, "Marcus's_barrier_eV": {"HSE06": 2.0, "DD-r²SCAN": "over 2.5", "HISS": "over 2.5", "r²SCAN": 1.25}, "emitted_light_eV": {"HSE06": 3.44, "DD-r²SCAN": 5.27, "HISS": 4.21, "r²SCAN": 2.66}, "its_width_at_0_K_eV": {"HSE06": 0.65, "DD-r²SCAN": 0.68, "HISS": 0.67, "r²SCAN": 0.65}, "absorbed_light_that_frees_the_carrier_eV": {"HSE06": 6.33, "DD-r²SCAN": 8.34, "HISS": 7.25, "r²SCAN": 5.46}, "doubts_on_the_cross_section": "In HSE06 the capture releases over three times its relaxation energy, where one vibration gives far too little, and other routes usually take over.", "direct_multiphonon_cross_section_at_300_K_cm²": {"HSE06": "under 1e-24", "DD-r²SCAN": "under 1e-24", "HISS": "under 1e-24", "r²SCAN": "under 1e-24"}, "in_HSE06": {"coupling_eV_per_u½Å": 0.0083, "coupling_taken_at": "S_O–v_O(+1)", "Sommerfeld_factor_at_300_K": 1.0}}, "agreement_between_methods": {"the_level_lies": {"in the gap's upper half": "HSE06, DD-r²SCAN, HISS and r²SCAN"}, "the_lower_barrier_on_the_curves_is": {"the electron's": "HSE06, DD-r²SCAN, HISS and r²SCAN"}, "the_electron's_capture_is": {"inverted": "HSE06, DD-r²SCAN, HISS and r²SCAN"}, "the_hole's_capture_is": {"inverted": "HSE06, DD-r²SCAN, HISS and r²SCAN"}, "range_of_λ_among_the_hybrids_as_percent_of_its_mean": 6}, "atoms_in_HSE06": {"orbital_that_takes_the_carrier": "By Löwdin's projections at x = 0.5 and one k-point, which can make like atoms differ, it has 68% on Si2 (mostly p), 10% on S1 (mostly p) and 6% on O5 (mostly p), and 1% on the half of the atoms that is furthest from the defect.", "bonds_and_near_distances_that_change_most_Å_from_+1_to_0": ["Si2–Si1 4.504 → 4.233", "Si2–S1 2.102 → 2.263", "Si2–O5 1.626 → 1.724", "O6–Si2 1.610 → 1.695", "Si3–S1 2.105 → 2.044", "O6–Si4 1.609 → 1.580", "Si1–O4 1.814 → 1.842"], "shortest_distances_between_a_vacancy's_neighbours_Å": ["Si–Si 4.50 → 4.23 (3.06 in the perfect crystal)"], "columns": "atom | place at x = 0, in Å from the defect's middle | move to x = 1, in Å | moments at x = 0 and 1, in μB | Bader charges likewise", "nearest_atoms": ["S1 | 1.39 -1.73 -0.17 | 0.04 0.00 -0.03 | 0.11 0.00 | -1.40 -1.43", "Si1 | -0.54 1.65 1.08 | 0.00 -0.03 -0.01 | 0.01 0.00 | 3.33 3.32", "Si2 | 0.30 -1.57 -1.96 | -0.30 0.22 0.06 | 0.62 0.00 | 2.41 1.71", "O1 | 0.98 1.23 1.18 | 0.01 0.00 -0.02 | 0.00 0.00 | -1.67 -1.67", "O2 | -0.89 2.28 -0.33 | -0.03 0.00 0.02 | 0.00 0.00 | -1.67 -1.68", "O3 | -1.47 0.44 1.51 | 0.01 -0.01 0.04 | 0.00 0.00 | -1.67 -1.67", "O4 | -0.94 2.94 2.29 | 0.00 0.00 0.00 | 0.00 0.00 | -1.70 -1.70", "Si3 | 1.97 -3.73 0.16 | 0.01 0.06 -0.02 | 0.02 0.00 | 3.23 3.21", "O5 | 1.33 -1.02 -3.09 | -0.08 -0.02 0.04 | 0.07 0.00 | -1.68 -1.69", "O6 | -0.25 -3.01 -2.42 | -0.05 0.06 0.07 | 0.06 0.00 | -1.68 -1.69", "O7 | -1.40 0.12 -4.07 | -0.06 -0.02 -0.10 | 0.02 0.00 | -1.68 -1.69", "Si4 | -0.33 -4.11 -3.59 | 0.00 0.09 0.07 | 0.01 0.00 | 3.35 3.34"]}, "curves_in_HSE06": {"columns": "x | Q in u½Å | the cell's energy in eV above its own minimum, of S_O–v_O(+1) | of S_O–v_O(0). Brackets mark a point that the curve leaves out, as one charge's electrons are changing their state there or before it, and a dash one that wasn't obtained.", "points": ["-1.69 | -4.51 | 2.548 | (5.513)", "-1.21 | -3.21 | 1.379 | (4.314)", "-0.77 | -2.05 | 0.584 | 3.122", "-0.36 | -0.96 | 0.133 | 2.015", "0.00 | 0.00 | 0.000 | 1.146", "0.25 | 0.67 | 0.067 | 0.660", "0.50 | 1.33 | 0.271 | 0.298", "0.75 | 2.00 | 0.612 | 0.075", "1.00 | 2.66 | 1.086 | 0.000", "1.34 | 3.57 | 1.926 | 0.140", "1.71 | 4.55 | 3.015 | 0.594", "2.09 | 5.57 | (4.281) | 1.387", "2.52 | 6.70 | – | 2.579"]}, "host_crystal": {"primitive_cell_Å": ["4.9192 0.0000 0.0000", "-2.4596 4.2602 0.0000", "0.0000 0.0000 5.4160"], "supercell_matrix": [[-2, 1, 0], [-2, -3, 0], [2, 1, 2]], "nearest_image_Å": 13, "means_over_directions_in_r²SCAN": {"optical_permittivity": 2.4, "static_permittivity": 4.5, "mean_longitudinal_optical_phonon_meV": 124}, "masses_of_one_band_and_valley_in_HSE06": {"electron": {"density_of_states": 0.49, "harmonic_mean": 0.49}, "hole": {"density_of_states": 4.2, "harmonic_mean": 3.0}}}, "notes_on_the_results": {"notes_with_values_in_HSE06_unless_they_name_another_method": ["S_O–v_O(+1) is never the lowest charge if another defect of the same atoms counts at +2 (a negative U), by at least 0.96 eV: +2 and 0 are equal at 2.70 eV from the valence band's edge.", "This S_O–v_O(0) lies 3.12 eV above the lowest that was found at that charge, and so is metastable. The level between the two charges' lowest states is at 1.74 eV from the valence band's edge.", "A level that involves a strongly relaxed state can depend on the cell. "]}, "run_times": ["HSE06 relaxation and search for lower electronic states in our DFT code, 4 runs (143 atoms): 14 to 21 s each on one H200.", "HSE06 in our DFT code: both charges' relaxations, the points of both curves, and the searches for lower electronic states (143 atoms): 108 s on one H200.", "HSE06 relaxation of the perfect supercell, and band edges in the primitive cell, in our DFT code (144 atoms): 15 s on one H200.", "HSE06 electron–phonon couplings with the band edges in our DFT code (143 atoms): 91 s on one H200.", "DD-r²SCAN in our DFT code: both charges' relaxations, the points of both curves, and the searches for lower electronic states (143 atoms): 187 s on one H200.", "DD-r²SCAN relaxation of the perfect supercell, and band edges in the primitive cell, in our DFT code (144 atoms): 14 s on one H200.", "HISS in our DFT code: both charges' relaxations, the points of both curves, and the searches for lower electronic states (143 atoms): 161 s on one H200.", "HISS relaxation of the perfect supercell, and band edges in the primitive cell, in our DFT code (144 atoms): 24 s on one H200.", "r²SCAN in our DFT code: both charges' relaxations, the points of both curves, and the searches for lower electronic states (143 atoms): 347 s on 32 vCPUs (AMD EPYC).", "r²SCAN relaxation of the perfect supercell, and band edges in the primitive cell, in our DFT code (144 atoms): 10 s on 32 vCPUs (AMD EPYC)."]}